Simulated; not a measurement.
{"formula": "C10H14Cl2N4O7P2", "space_group": "C2/c", "property": "point defect", "of": {"defect": "Cl vacancy"}, "method": {"name": "r²SCAN+rVV10 supercell at one k-point, searched from several starting structures in PBEsol, corrected for its size, and set against HSE06's band edges", "program": "VASP 6.6.1, with our DFT code for the band edges and the permittivity, and pydefect 0.10.1 for the correction", "known_error": "Seven anion vacancies' levels were 0.6 eV from measured ones on average; formation energies were 0.5 eV off for Schottky and Frenkel pairs, nearly all in halides, and a like calculation of neutral oxygen vacancies was 0.8 eV off."}, "notes": ["Charges from +3 to −1 were calculated, in a supercell of 78 atoms whose images lie 10.1 Å apart. There, at one mean-value k-point, away from Γ, VASP relaxed ten defect structures with PBEsol, and then, with r²SCAN+rVV10, the best at each charge that the defect held. A relaxation stops, often at its first step in the second functional, once it is predicted to gain under 4 meV more in the first or 8 meV in the second, and that gain is counted. One that runs out of steps may have up to 50 meV left. The size correction (after Kumagai and Oba) uses a static permittivity of 3.9 to 4.7 by axis.", "Only the nearest neighbours are listed, so longer bonds may be left out.", "The remaining notes are on the crystal's structure and ground state.", "In a crystal of molecules, the gap in r²SCAN+rVV10 was typically 35 to 45% narrower than by G₀W₀ in our tests."], "caution": "Some of these results are doubtful; see the notes after them.", "structure": {"cell": {"a": 16.771, "b": 11.08, "c": 11.107, "beta": 129.59}, "sites": [["C", "8f", 0.1222, 0.1736, 0.4041], ["C", "8f", 0.123, 0.2126, 0.1937], ["C", "8f", 0.1276, 0.2993, 0.4312], ["C", "8f", 0.1315, 0.334, 0.2214], ["C", "8f", 0.1325, 0.3783, 0.3411], ["H", "8f", 0.1041, 0.0445, 0.2515], ["H", "8f", 0.1249, 0.0013, 0.4709], ["H", "8f", 0.119, 0.1731, 0.1008], ["H", "8f", 0.1096, 0.1125, 0.5664], ["H", "8f", 0.129, 0.3298, 0.5253], ["H", "8f", 0.1374, 0.475, 0.3605], ["H", "8f", 0.2277, 0.3175, 0.8852], ["P", "8f", 0.1023, 0.1914, 0.7986], ["O", "4e", 0, 0.7415, 0.25], ["O", "8f", 0.0682, 0.0935, 0.6807], ["O", "8f", 0.1573, 0.2962, 0.7824], ["O", "8f", 0.1662, 0.148, 0.9651], ["N", "8f", 0.1213, 0.0909, 0.4892], ["N", "8f", 0.1182, 0.1363, 0.2837], ["Cl", "8f", 0.1421, 0.4304, 0.1105]], "relaxed_in": "r²SCAN+rVV10", "starting_structure": "a measured one from the Crystallography Open Database"}, "values": {"stable_charges": null, "transition_levels": null, "formation_energy_with_fermi_level_at_valence_band_top_eV": null, "formation_energy_with_fermi_level_in_mid_gap_eV": null}, "ground_state": {"method": "r²SCAN+rVV10", "program": "our DFT code", "energy_above_hull_meV_per_atom": 172, "magnetic_order": "none"}, "notes_on_the_results": {"notes": ["The band edges are HSE06's, by our DFT code, 3.6 eV apart. Aligned by the mean electrostatic potential, HSE06's valence-band top lies 0.40 eV below r²SCAN+rVV10's, and its conduction-band bottom 0.43 eV above r²SCAN+rVV10's, whose gap is 2.78 eV with the supercell's settings. Unless it is said below, a deep level stays put while those edges move, so its depth changes by that edge's shift.", "The defect's levels aren't settled, since at a charge of +3 and +2 the whole cell rearranged. Started from the same rearrangement, the perfect supercell gains nothing that matters in PBEsol, so the rearrangement is the defect's own, and reaches too far for this cell.", "The study goes on without counting those runs of the defect, so none of the numbers below is settled. That leaves no calculated state at a charge of +3 and +2, though one there may be stable. It may lie far lower, so any formation energy below may be far too high, and any charge beyond those that were calculated is a guess. As the Fermi level rises through the gap, the defect's charge goes from +1 to 0, then −1. (+1/0) lies 1.31 eV above the valence-band top and 2.30 eV below the conduction-band bottom. (0/−1) lies 2.92 eV above the valence-band top and 0.69 eV below the conduction-band bottom.", "At a charge of +1, one H atom nearby moves 1.4 Å, and then has 1 C at 1.08 Å, while 3 other H atoms move 0.7 to 0.9 Å, and 4 atoms have between them formed 1 H–O bond of 1.10 Å and 1 C–N bond of 1.49 Å. At a charge of 0, with one unpaired electron and 74% of the atoms' spin on one C, its nearest C (at first 1.72 Å away) moves about 0.05 Å outwards. At a charge of −1, its nearest C (at first 1.72 Å away) moves about 0.2 Å inwards.", "Formation energy, not settled: 2.07 eV with the Fermi level in mid-gap (0.76 eV at the valence-band top and 1.39 eV at the conduction-band bottom), with a chemical potential, counted from the element at 0 K, of −1.01 eV for Cl, in equilibrium with solid NH₄Cl from the Materials Project, solid HPO₃ from our own calculations and solid (NH₄)₄P₄O₁₂ from the Materials Project. By these energies the crystal can't form from Cl₂, H₂, N₂ and O₂ at 1000 K and 1 bar (−1.20 eV for Cl, −0.71 eV for H, −1.03 eV for N and −1.10 eV for O), so, of the growths that its competing phases allow, the one that needs the least of those gases is taken, whether or not it is the best. These energies put the crystal 171 meV per atom above its competing phases of other formulas, so it is taken as level with them, which narrows the chemical potentials' range or fixes them.", "At a charge of +1 the defect can capture an electron from the conduction-band bottom, which frees 2.30 eV. Its luminescence isn't settled, since with the atoms held the charge of 0 didn't stay on the defect, so these numbers are only for information. The atoms then move, by 10.7 amu^½ Å in mass-weighted distance, and give 1.52 eV to phonons, so the emission peaks at 0.78 eV. Of that relaxation, 0.18 eV is the correction for the cell's size, mostly for the ions' polarisation beyond it. The motion and its forces are only those within the cell. By the forces that set off that motion, the phonons' mean energy is 51 meV, and so the Huang–Rhys factor is 30. That makes the band 0.65 eV wide at half its height in the cold, and 0.75 eV at 300 K. The two states' parabolas cross 0.10 eV up, which is the classical barrier to capture without light. Any error in HSE06's gap passes into these energies.", "At a charge of +3, +2, 0 and −1 at least one starting structure didn't settle, or rearranged the whole cell, and is left out."]}, "run_times": {"this_property": ["Our DFT code, r²SCAN single point, 2 runs (78 atoms): 9 s (16 k-points) and 25 s (60 k-points) on 16 vCPUs (Intel Xeon).", "Our DFT code, r²SCAN single point with band energies, 3 runs (78 atoms): from 20 s (3×3×3 k-mesh, bands at 4 k-points) to 31 s (16 k-points, bands at 25 k-points) on 16 vCPUs (Intel Xeon), summing to 77 s.", "Our DFT code, HSE06 single point with band energies (78 atoms, 16 k-points, bands at 1 k-point): 4.8 min on 32 vCPUs (Intel Xeon).", "Our DFT code, r²SCAN DFPT Γ-point phonons, permittivity and Born charges with their ground state (78 atoms, 24 k-points, further k-points of its own for the field's response): 9.4 min on 16 vCPUs (Intel Xeon).", "pydefect, finite-size charge corrections, 11 runs: 2 to 3 s each on 4 vCPUs, summing to 25 s.", "Its runs, timed or not, include those on the perfect crystal, and any on an element, but not those behind its hull of competing phases."]}}